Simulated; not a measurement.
{"formula": "Ba2Ag4Sn3Ge", "space_group": "P-4m2", "property": "Mössbauer parameters", "of": {"nucleus": "119Sn"}, "method": {"name": "r²SCAN", "program": "dft", "known_error": "In our tests its isomer shifts missed 27 measured ones by 0.12 mm/s on average, and its splittings were typically a quarter off, and too large for tin(II)."}, "notes": ["The parameters are for atoms at rest. Velocities are for the γ ray of 23.87 keV. The splitting has the sign of eQVzz, for the excited level's tabulated quadrupole moment Q of −132 mb (Stone, IAEA, INDC(NDS)-0833, 2021). A site's number counts its element's sites in the structure's order.", "The isomer shift is against CaSnO₃ or SnO₂, from the density at the nucleus by a straight line that is fitted to the measured shifts of 27 sites. How well it ranks similar crystals hasn't been tested.", "Spin–orbit coupling is left out, which can move the gradients at and beside Sn. In our tests it moved some heavy elements' by next to nothing, and Bi's in Bi₂Se₃ by over half."], "structure": {"cell": {"a": 4.792, "c": 11.357}, "sites": [["Ba", "2g", 0, 0.5, 0.2523], ["Ag", "1a", 0, 0, 0], ["Ag", "1b", 0.5, 0.5, 0], ["Ag", "2g", 0, 0.5, 0.6257], ["Sn", "1c", 0.5, 0.5, 0.5], ["Sn", "2g", 0, 0.5, 0.8719], ["Ge", "1d", 0, 0, 0.5]], "relaxed_in": "r²SCAN", "starting_structure": "a calculated one from the Alexandria database"}, "values": {"sites": {"Sn1": {"isomer_shift_mm_per_s": 2.22, "quadrupole_splitting_mm_per_s": 1.33, "Vzz_1e21_V_per_m2": -16.0, "asymmetry": 0, "Vzz_axis": "along c"}, "Sn2": {"isomer_shift_mm_per_s": 2.0, "quadrupole_splitting_mm_per_s": -0.38, "Vzz_1e21_V_per_m2": 4.54, "asymmetry": 0.11, "Vzz_axis": "along c (towards a neighbouring Ag)"}}, "mean_isomer_shift_mm_per_s": 2.07}, "ground_state": {"method": "r²SCAN", "program": "dft", "energy_above_hull_meV_per_atom": 57, "magnetic_order": "none"}, "notes_on_the_results": {"notes": ["By Löwdin's projections, Sn1's valence shell holds 1.54 s and 2.82 p electrons, of which the p orbital along the axis of Vzz holds 1.10 electrons, and the two across it 0.86 each on average; Sn2's valence shell holds 1.51 s and 3.14 p electrons, of which the p orbital along the axis of Vzz holds 1.02 electrons, and the two across it 1.06 each on average. These counts move charge from anions to cations, so they compare only between sites with like neighbours, and to about 0.03 electron. In our tests such counts followed large changes of a gradient, but not always those of about 10%. In a few test crystals an s electron was worth about +3.6 mm/s of shift, and a p electron −0.4."]}, "run_times": {"this_property": ["r²SCAN single point with electric field gradients, 2 runs (10 atoms): 21 s (726 k-points) and 28 s (1,440 k-points) on 16 vCPUs (AMD EPYC).", "r²SCAN single point (10 atoms, 384 k-points): 63 s on 4 vCPUs (AMD EPYC).", "Together these used 17 vCPU-minutes."]}}